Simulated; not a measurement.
{"formula": "Ti6AuSb", "space_group": "Pm-3", "property": "relaxed structure and formation energy", "method": {"name": "r²SCAN", "program": "our DFT code", "known_error": "On alloys and other crystals with few anions or none in our tests, it missed measured formation enthalpies by 0.05 eV per atom and volumes by 1.5% on average. Its competing phases and elements may have used one too. Put on one zero, their energies agreed within 0.13 meV per atom in nine of ten, but about one magnetic run in fifty ended in another state."}, "notes": ["A learned potential took the relaxation's first steps, and DFT finished it. No distortion of lower symmetry was looked for, except any that an order of spins or orbitals brings, so the crystal may be unstable against one.", "The values with spin–orbit coupling rest on a further run, with no atom moved and the spins started along c. All the others leave it out. In our tests on six compounds, our DFT code and VASP differed by 0.01 eV per atom on average in the coupling's effect on the formation energy.", "The hull is built from a list of measured and predicted phases of these elements, in the same method. Most of those were relaxed by a learned potential and then loosely by DFT, which in a few left the potential's cell as it was.", "In our tests the cohesive energies of 22 transition metals missed by 0.4 eV per atom on average, and a compound carries its elements' errors in proportion.", "The states at the Fermi level are averaged over about 0.1 eV.", "The formation energy is relative to ω-Ti (lower in r²SCAN than its usual form), fcc Au and rhombohedral Sb.", "Our list of phases has no other structure of this formula, so none was compared."], "caution": "Some of these results are doubtful; see the notes after them.", "values": {"formation_energy_eV_per_atom": -0.414, "energy_above_hull_meV_per_atom": 1, "cohesive_energy_eV_per_atom": 4.67, "band_gap_eV": 0.0, "states_at_fermi_level_per_eV_per_atom": 0.71, "unenhanced_sommerfeld_coefficient_mJ_per_K2_per_mol_of_atoms": 1.66, "density_g_per_cm3": 7.4, "volume_Å3_per_atom": 16.99, "magnetic_order": "antiferromagnetic", "kind_of_order_is_decided_in_this_method": false, "net_moment_μB_per_formula_unit": 0.0, "formation_energy_with_spin_orbit_eV_per_atom": -0.431, "band_gap_with_spin_orbit_eV": 0.0, "states_at_fermi_level_with_spin_orbit_per_eV_per_atom": 0.71, "dimensions_of_bonding": 3, "is_polar": false, "nearest_neighbours_Å": {"Ti–Ti": 2.5, "Ti–Au": 2.86, "Ti–Sb": 2.89}, "neighbours": {"Ti": "10 Ti (1 at 2.50, 1 at 2.64 and 8 at 3.15 Å), 2 Au at 2.86 Å and 2 Sb at 2.89 Å", "Au": "12 Ti at 2.86 Å [distorted icosahedron]", "Sb": "12 Ti at 2.89 Å [icosahedron]"}, "lowest_mixture_of_other_formulas": [{"formula": "Ti3Au", "space_group": "Pm-3n", "share_of_atoms": 0.5, "formation_energy_eV_per_atom": -0.387, "structure_is_from": "the Materials Project"}, {"formula": "Ti3Sb", "space_group": "Pm-3n", "share_of_atoms": 0.5, "formation_energy_eV_per_atom": -0.444, "structure_is_from": "the Materials Project"}], "energy_above_that_mixture_meV_per_atom": 1}, "structure": {"cell": {"a": 5.142}, "sites": [["Ti", "6f", 0.2431, 0, 0.5], ["Au", "1a", 0, 0, 0], ["Sb", "1b", 0.5, 0.5, 0.5]], "relaxed_in": "r²SCAN", "before_relaxation": {"source": "a calculated one from the Open Quantum Materials Database", "space_group": "Pm-3", "cell": {"a": 5.14}, "sites": [["Ti", "6f", 0.243, 0, 0.5], ["Au", "1a", 0, 0, 0], ["Sb", "1b", 0.5, 0.5, 0.5]]}}, "notes_on_the_results": {"notes": ["The relaxed crystal is itself among the listed phases, one from OQMD.", "The magnetic order is undecided, since the lowest states are too close to rank with confidence. Only some starts reach its moments, and DFT often gives such a metal moments that the real one lacks, so this one's may not be real."]}, "run_times": {"relaxation_and_ground_state": ["The learned potential PET-MAD, first guess at the structure, which DFT may not use (8 atoms): 14 s on 4 vCPUs (AMD EPYC).", "Our DFT code, r²SCAN single point, 11 runs (8 atoms): from 4 s (256 k-points, light settings) to 28 s (250 k-points, spin-polarised, light settings) on 4 vCPUs, summing to 2.1 min.", "Our DFT code, r²SCAN single point, 3 runs (16 atoms, spin-polarised, light settings): from 12 s (5×5×5 k-mesh) to 33 s (128 k-points) on 16 vCPUs (AMD EPYC), summing to 58 s.", "Our DFT code, r²SCAN single point, 2 runs (spin-polarised): 4 s (8 atoms, 250 k-points, light settings) and 4 s (16 atoms, 7×7×7 k-mesh) on one H100 GPU.", "Our DFT code, r²SCAN relaxation (8 atoms, 250 k-points, 4 steps): 5 s on 16 vCPUs (AMD EPYC).", "Our DFT code, r²SCAN single point with band energies (16 atoms, 7×7×7 k-mesh, bands at 145 k-points, spin-polarised): 3.5 min on 4 vCPUs (Intel Xeon Platinum 8488C).", "Our DFT code, r²SCAN single point with density of states (16 atoms, 4×4×4 k-mesh, 8×8×8 k-mesh for the density of states, spin-polarised): 44 s on 4 vCPUs (Intel Xeon 6975P-C).", "Our DFT code, r²SCAN+SOC single point with density of states (16 atoms, 4×4×4 k-mesh, 8×8×8 k-mesh for the density of states): 20 min on 16 vCPUs (AMD EPYC).", "Together these used 6.0 vCPU-hours and 7 s of an H100."]}}